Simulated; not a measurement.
{"material": "Tl(0001) on YAlO₃(001) (orthorhombic perovskite structure)", "family": "metal films on oxides and halides", "design": {"metal": "Tl(0001)", "substrate": "YAlO3(001)"}, "interface": "Tl(0001) on YAlO₃(001) (orthorhombic perovskite structure)", "metal_structure": "hcp", "model": "A clean film on a clean face, at 0 K. It is strained to a common cell with at least six of its atoms to a layer, and never to a smaller one or a multiple of that, even where the two lattices match, so it usually meets the face at many different sites. The work of adhesion is the work to part them, or twice the metal's surface energy if that is less. The contact angle follows from it by the Young–Dupré equation.", "method": "r²SCAN+rVV10 with PAW at 450 eV, in the DFT code. The learned potential PET-MAD searched for the face's reconstruction and the film's placing, and DFT relaxed the lowest that it found, with the ceramic's lower half held and the film's outer layers rigid. There is no dipole correction. Each material's crystal and surface energy, and an insulator's band edges, were calculated once beforehand, and aren't among this design's timed runs.", "check_against_measurements": {"summary": "The work of adhesion was compared with published wetting, mostly read at second hand (Harding 1970, Ogino 1973, Li 1992, Gladkikh 2015, and others). Nearly all is of liquid drops, whose works were divided by 0.78, the median ratio of the liquids' measured tensions to the calculated surface energies. On 46 pairs, changes were 0.73 J/m² off, against 0.84 for predicting none, but changes of substrate alone were no better than predicting none, and Fe, Co and Ni on silica came out about 1 J/m² too low. So the least change is supported only for a change of metal. A single contact angle, fitted to all pairs, does better, at 0.60. Pairs that reacted in the laboratory were left out, though some are allowed here, such as Ti on MgO. The angle was not scored, and the height and the barrier are unchecked. Three pairs that were found later, on Y₂O₃ and BaTiO₃, were missed by 0.4 to 0.6 J/m², and leave those figures nearly as they are. Only 16 of the listed crystals were compared, so the rest are unchecked, as are films of Sb, Bi and compounds.", "properties": {"work of adhesion": {"bar": "missed, with an error in a change of 0.73 J/m² where at most 0.45 was allowed, and 73% of signs right where 80% were needed", "least_change_taken_as_resolved": "0.8 J/m²"}}, "failed": {"a work of adhesion's change between two substrates": "an error in a change of 0.68 J/m², against a bar of 0.45 and 0.60 for predicting no change"}}, "work_of_adhesion_J_per_m2": 0.56, "work_to_part_J_per_m2": 0.56, "work_to_part_before_sides_relax_J_per_m2": 0.62, "work_to_part_by_PET_MAD_J_per_m2": 0.34, "given_back_as_sides_relax_J_per_m2": {"film": 0.02, "ceramic": 0.04}, "contact_angle_degrees": 79, "metal_surface_energy_J_per_m2": 0.47, "ceramic_surface_energy_mean_of_both_faces_J_per_m2": 2.05, "first_layer_above_highest_ceramic_atom_angstrom": 2.46, "first_layer_to_nearest_ceramic_atom": {"Tl–O": {"least_angstrom": 2.55, "mean_angstrom": 3.02, "film_atoms": 11, "film_atoms_near_the_least": 5, "near_means_within_angstrom": 0.35}, "Tl–Y": {"least_angstrom": 3.37, "mean_angstrom": 3.72, "film_atoms": 11, "film_atoms_near_the_least": 5, "near_means_within_angstrom": 0.35}, "Tl–Al": {"least_angstrom": 3.4, "mean_angstrom": 3.92, "film_atoms": 11, "film_atoms_near_the_least": 5, "near_means_within_angstrom": 0.35}}, "in_the_top_angstrom_of_a_cell_of_the_bare_face": "3 O, 2 Y and 2 Al", "area_angstrom2": 117.3, "film_principal_strains": [0.0338, -0.0217], "angle_as_laid_between_film_shortest_in_plane_bond_and_face_shortest_repeat_degrees": 11.2, "k_mesh": [3, 2, 1], "electron_barrier_with_HSE06_edges_eV": 3.23, "ceramic_HSE06_gap_on_its_mesh_eV": 7.38, "barrier_range_over_the_middle_atoms_eV": 0.51, "barrier_definition": "The bulk's HSE06 conduction edge, lined up on the electrostatic potential at the slab's middle atoms, less the slab's r²SCAN+rVV10 Fermi level. The range is the span of those atoms' line-ups. That span is between single sites of a thin, relaxed slab, and isn't the mean's error. In 173 test designs the innermost atoms alone moved the mean by at most about 0.25 eV.", "bulk_HSE06_and_r2SCAN_edges_seconds_on_16_CPUs": 37, "crystals": ["YAlO₃ is indexed in Pnma, with a = 5.310 Å, b = 7.362 Å, c = 5.168 Å, as DFT relaxed it. It started from the Materials Project's entry mp-3792, which PET-MAD relaxed first."], "structure_relaxed_by_PET_MAD": {"cell_angstrom": [[5.31, 7.362, 0.0], [-10.621, 7.362, 0.0], [0.0, 0.0, 31.544]], "elements": ["O", "O", "O", "O", "O", "O", "O", "O", "O", "Y", "Y", "Y", "Al", "Al", "Al", "Al", "Al", "Al", "Y", "Y", "Y", "O", "O", "O", "O", "O", "O", "O", "O", "O", "O", "O", "O", "O", "O", "O", "O", "O", "O", "Y", "Y", "Y", "Al", "Al", "Al", "Al", "Al", "Al", "Y", "Y", "Y", "O", "O", "O", "O", "O", "O", "O", "O", "O", "O", "O", "O", "O", "O", "O", "O", "O", "O", "Y", "Y", "Y", "Al", "Al", "Al", "Al", "Al", "Al", "Y", "Y", "Y", "O", "O", "O", "O", "O", "O", "O", "O", "O", "O", "O", "O", "O", "O", "O", "O", "O", "O", "Y", "Y", "Y", "Al", "Al", "Al", "Al", "Al", "Al", "Y", "Y", "Y", "O", "O", "O", "O", "O", "O", "O", "O", "O", "Tl", "Tl", "Tl", "Tl", "Tl", "Tl", "Tl", "Tl", "Tl", "Tl", "Tl", "Tl", "Tl", "Tl", "Tl", "Tl", "Tl", "Tl", "Tl", "Tl", "Tl", "Tl", "Tl", "Tl", "Tl", "Tl", "Tl", "Tl", "Tl", "Tl", "Tl", "Tl", "Tl", "Tl", "Tl", "Tl", "Tl", "Tl", "Tl", "Tl", "Tl", "Tl", "Tl", "Tl"], "positions_angstrom": [[-0.938, 7.49, 5.5], [-6.248, 7.49, 5.5], [4.372, 7.49, 5.5], [-0.938, 10.914, 5.5], [-6.248, 10.914, 5.5], [-0.938, 3.552, 5.5], [-7.958, 5.521, 6.019], [2.663, 5.521, 6.019], [-2.647, 5.521, 6.019], [-5.199, 9.202, 6.329], [0.112, 1.84, 6.329], [0.112, 9.202, 6.329], [-2.489, 7.311, 6.464], [-7.8, 7.311, 6.464], [2.821, 7.311, 6.464], [-2.49, 11.093, 6.464], [-7.8, 11.093, 6.464], [-2.49, 3.731, 6.464], [-5.517, 5.521, 6.278], [-5.517, 12.883, 6.278], [-0.207, 5.521, 6.278], [-2.853, 9.202, 6.543], [-8.163, 9.202, 6.543], [2.458, 9.202, 6.543], [-4.17, 11.317, 7.418], [1.14, 3.955, 7.418], [-4.17, 3.955, 7.418], [-9.481, 7.088, 7.418], [1.14, 7.088, 7.418], [-4.17, 7.088, 7.418], [-6.878, 7.078, 8.01], [3.743, 7.078, 8.01], [-1.567, 7.078, 8.01], [-1.567, 11.327, 8.01], [-6.877, 11.327, 8.01], [-1.567, 3.965, 8.01], [-0.134, 9.202, 8.546], [-5.444, 9.202, 8.546], [-0.134, 1.84, 8.546], [-2.941, 12.883, 8.914], [2.369, 5.521, 8.914], [-2.941, 5.521, 8.914], [-5.296, 7.361, 8.976], [-10.606, 7.361, 8.976], [0.015, 7.361, 8.976], [-5.296, 11.044, 8.976], [0.015, 3.682, 8.976], [-5.296, 3.682, 8.976], [-2.412, 9.202, 9.026], [-7.722, 9.202, 9.026], [-2.412, 1.84, 9.026], [-5.172, 12.884, 9.398], [0.138, 5.521, 9.398], [-5.172, 5.521, 9.398], [-3.753, 10.72, 10.051], [1.557, 3.358, 10.051], [-3.753, 3.358, 10.051], [-3.753, 7.685, 10.051], [-9.064, 7.685, 10.051], [1.557, 7.685, 10.051], [-1.091, 7.691, 10.551], [-6.403, 7.688, 10.554], [4.215, 7.693, 10.545], [-1.093, 10.715, 10.552], [-6.405, 10.71, 10.547], [-1.094, 3.353, 10.548], [-7.827, 5.519, 11.168], [2.798, 5.52, 11.173], [-2.512, 5.526, 11.17], [-5.053, 9.203, 11.52], [0.258, 1.838, 11.513], [0.256, 9.206, 11.518], [-2.652, 7.361, 11.591], [-7.963, 7.354, 11.595], [2.663, 7.36, 11.585], [-2.652, 11.048, 11.593], [-7.958, 11.041, 11.588], [-2.651, 3.69, 11.589], [-5.599, 5.525, 11.615], [-5.591, 12.88, 11.621], [-0.285, 5.525, 11.615], [-2.796, 9.203, 12.035], [-8.112, 9.199, 12.037], [2.509, 9.206, 12.03], [-4.235, 11.33, 12.568], [1.082, 3.983, 12.569], [-4.232, 3.992, 12.573], [-9.547, 7.065, 12.563], [1.088, 7.058, 12.577], [-4.233, 7.06, 12.575], [-6.87, 7.058, 13.203], [3.756, 7.077, 13.187], [-1.552, 7.084, 13.197], [-1.551, 11.334, 13.21], [-6.87, 11.326, 13.19], [-1.557, 3.973, 13.187], [-0.186, 9.203, 13.945], [-5.552, 9.2, 13.962], [-0.219, 1.846, 13.953], [-2.916, 12.878, 14.326], [2.401, 5.514, 14.252], [-2.896, 5.536, 14.301], [-5.198, 7.33, 14.098], [-10.508, 7.313, 14.088], [0.118, 7.314, 14.099], [-5.198, 11.076, 14.093], [0.104, 3.728, 14.081], [-5.184, 3.731, 14.103], [-2.51, 9.206, 14.239], [-7.868, 9.196, 14.248], [-2.541, 1.843, 14.23], [-5.269, 12.876, 14.544], [0.037, 5.521, 14.553], [-5.262, 5.53, 14.6], [-3.676, 10.85, 15.106], [1.63, 3.519, 15.107], [-3.648, 3.524, 15.101], [-3.673, 7.554, 15.108], [-8.992, 7.526, 15.106], [1.654, 7.522, 15.109], [-4.063, 9.292, 17.495], [0.266, 13.163, 17.489], [-0.688, 9.795, 17.671], [-6.369, 12.057, 17.681], [-7.268, 8.603, 17.85], [-3.014, 12.647, 17.92], [-8.84, 14.681, 17.67], [-9.701, 11.262, 17.587], [-5.326, 15.339, 17.602], [-12.236, 13.899, 17.744], [-7.869, 18.009, 17.686], [-2.339, 10.807, 20.546], [-3.33, 7.502, 20.486], [1.026, 11.502, 20.474], [-4.797, 13.555, 20.543], [-5.717, 10.201, 20.538], [-1.357, 14.182, 20.573], [-7.157, 16.21, 20.559], [-8.127, 12.847, 20.557], [-3.787, 16.868, 20.524], [-10.564, 15.529, 20.54], [-11.501, 12.2, 20.564], [-3.905, 9.349, 23.286], [0.44, 13.365, 23.286], [-0.526, 10.018, 23.286], [-6.319, 12.026, 23.286], [-7.285, 8.68, 23.286], [-2.94, 12.696, 23.286], [-8.733, 14.703, 23.286], [-9.698, 11.357, 23.286], [-5.354, 15.373, 23.286], [-12.112, 14.034, 23.286], [-7.767, 18.05, 23.286], [-2.457, 10.688, 26.044], [-3.422, 7.341, 26.044], [0.922, 11.357, 26.044], [-4.871, 13.365, 26.044], [-5.836, 10.018, 26.044], [-1.491, 14.034, 26.044], [-7.285, 16.042, 26.044], [-8.25, 12.696, 26.044], [-3.905, 16.711, 26.044], [-10.664, 15.373, 26.044], [-11.63, 12.026, 26.044]]}, "structure_relaxed_by_DFT": {"cell_angstrom": [[5.31, 7.362, 0.0], [-10.621, 7.362, 0.0], [0.0, 0.0, 31.544]], "elements": ["O", "O", "O", "O", "O", "O", "O", "O", "O", "Y", "Y", "Y", "Al", "Al", "Al", "Al", "Al", "Al", "Y", "Y", "Y", "O", "O", "O", "O", "O", "O", "O", "O", "O", "O", "O", "O", "O", "O", "O", "O", "O", "O", "Y", "Y", "Y", "Al", "Al", "Al", "Al", "Al", "Al", "Y", "Y", "Y", "O", "O", "O", "O", "O", "O", "O", "O", "O", "O", "O", "O", "O", "O", "O", "O", "O", "O", "Y", "Y", "Y", "Al", "Al", "Al", "Al", "Al", "Al", "Y", "Y", "Y", "O", "O", "O", "O", "O", "O", "O", "O", "O", "O", "O", "O", "O", "O", "O", "O", "O", "O", "Y", "Y", "Y", "Al", "Al", "Al", "Al", "Al", "Al", "Y", "Y", "Y", "O", "O", "O", "O", "O", "O", "O", "O", "O", "Tl", "Tl", "Tl", "Tl", "Tl", "Tl", "Tl", "Tl", "Tl", "Tl", "Tl", "Tl", "Tl", "Tl", "Tl", "Tl", "Tl", "Tl", "Tl", "Tl", "Tl", "Tl", "Tl", "Tl", "Tl", "Tl", "Tl", "Tl", "Tl", "Tl", "Tl", "Tl", "Tl", "Tl", "Tl", "Tl", "Tl", "Tl", "Tl", "Tl", "Tl", "Tl", "Tl", "Tl"], "positions_angstrom": [[-0.938, 7.49, 5.5], [-6.248, 7.49, 5.5], [4.372, 7.49, 5.5], [-0.938, 10.914, 5.5], [-6.248, 10.914, 5.5], [-0.938, 3.552, 5.5], [-7.958, 5.521, 6.019], [2.663, 5.521, 6.019], [-2.647, 5.521, 6.019], [-5.199, 9.202, 6.329], [0.112, 1.84, 6.329], [0.112, 9.202, 6.329], [-2.489, 7.311, 6.464], [-7.8, 7.311, 6.464], [2.821, 7.311, 6.464], [-2.49, 11.093, 6.464], [-7.8, 11.093, 6.464], [-2.49, 3.731, 6.464], [-5.517, 5.521, 6.278], [-5.517, 12.883, 6.278], [-0.207, 5.521, 6.278], [-2.853, 9.202, 6.543], [-8.163, 9.202, 6.543], [2.458, 9.202, 6.543], [-4.17, 11.317, 7.418], [1.14, 3.955, 7.418], [-4.17, 3.955, 7.418], [-9.481, 7.088, 7.418], [1.14, 7.088, 7.418], [-4.17, 7.088, 7.418], [-6.878, 7.078, 8.01], [3.743, 7.078, 8.01], [-1.567, 7.078, 8.01], [-1.567, 11.327, 8.01], [-6.877, 11.327, 8.01], [-1.567, 3.965, 8.01], [-0.134, 9.202, 8.546], [-5.444, 9.202, 8.546], [-0.134, 1.84, 8.546], [-2.941, 12.883, 8.914], [2.369, 5.521, 8.914], [-2.941, 5.521, 8.914], [-5.296, 7.361, 8.976], [-10.606, 7.361, 8.976], [0.015, 7.361, 8.976], [-5.296, 11.044, 8.976], [0.015, 3.682, 8.976], [-5.296, 3.682, 8.976], [-2.412, 9.202, 9.026], [-7.722, 9.202, 9.026], [-2.412, 1.84, 9.026], [-5.172, 12.884, 9.398], [0.138, 5.521, 9.398], [-5.172, 5.521, 9.398], [-3.753, 10.72, 10.051], [1.557, 3.358, 10.051], [-3.753, 3.358, 10.051], [-3.753, 7.685, 10.051], [-9.064, 7.685, 10.051], [1.557, 7.685, 10.051], [-1.095, 7.687, 10.532], [-6.412, 7.692, 10.532], [4.211, 7.699, 10.525], [-1.098, 10.713, 10.531], [-6.41, 10.706, 10.525], [-1.099, 3.354, 10.531], [-7.832, 5.519, 11.154], [2.806, 5.52, 11.148], [-2.524, 5.524, 11.147], [-5.045, 9.201, 11.521], [0.263, 1.837, 11.514], [0.257, 9.206, 11.525], [-2.654, 7.356, 11.592], [-7.959, 7.355, 11.597], [2.666, 7.355, 11.581], [-2.647, 11.048, 11.593], [-7.952, 11.044, 11.583], [-2.657, 3.692, 11.593], [-5.602, 5.524, 11.638], [-5.586, 12.877, 11.64], [-0.302, 5.523, 11.624], [-2.766, 9.202, 12.016], [-8.094, 9.205, 12.02], [2.524, 9.198, 12.015], [-4.244, 11.29, 12.524], [1.08, 3.982, 12.54], [-4.256, 3.946, 12.522], [-9.561, 7.106, 12.518], [1.084, 7.056, 12.548], [-4.255, 7.103, 12.52], [-6.868, 7.053, 13.194], [3.762, 7.064, 13.174], [-1.551, 7.072, 13.178], [-1.548, 11.343, 13.201], [-6.86, 11.335, 13.174], [-1.559, 3.982, 13.168], [-0.164, 9.198, 13.916], [-5.53, 9.199, 13.93], [-0.208, 1.846, 13.909], [-2.854, 12.878, 14.429], [2.418, 5.506, 14.287], [-2.79, 5.545, 14.452], [-5.159, 7.328, 14.064], [-10.484, 7.313, 14.056], [0.131, 7.314, 14.071], [-5.166, 11.071, 14.063], [0.116, 3.719, 14.051], [-5.15, 3.739, 14.075], [-2.477, 9.214, 14.224], [-7.831, 9.197, 14.234], [-2.516, 1.83, 14.214], [-5.216, 12.873, 14.483], [0.021, 5.515, 14.538], [-5.22, 5.533, 14.551], [-3.662, 10.848, 15.076], [1.634, 3.513, 15.06], [-3.623, 3.522, 15.06], [-3.645, 7.558, 15.061], [-8.981, 7.535, 15.072], [1.66, 7.511, 15.064], [-4.001, 9.376, 17.452], [0.367, 13.336, 17.472], [-0.58, 9.976, 17.47], [-6.27, 12.141, 17.417], [-7.282, 8.654, 17.668], [-2.971, 12.674, 17.794], [-8.79, 14.718, 17.6], [-9.726, 11.364, 17.505], [-5.299, 15.434, 17.367], [-12.155, 14.049, 17.552], [-7.879, 18.07, 17.571], [-2.415, 10.742, 20.28], [-3.39, 7.409, 20.234], [0.932, 11.411, 20.236], [-4.874, 13.478, 20.239], [-5.794, 10.139, 20.241], [-1.429, 14.131, 20.307], [-7.205, 16.125, 20.262], [-8.178, 12.744, 20.264], [-3.877, 16.782, 20.228], [-10.667, 15.478, 20.249], [-11.6, 12.138, 20.269], [-3.895, 9.368, 22.866], [0.45, 13.383, 22.866], [-0.516, 10.037, 22.866], [-6.309, 12.045, 22.866], [-7.274, 8.698, 22.866], [-2.929, 12.714, 22.866], [-8.723, 14.722, 22.866], [-9.688, 11.375, 22.866], [-5.343, 15.391, 22.866], [-12.102, 14.052, 22.866], [-7.757, 18.068, 22.866], [-2.447, 10.706, 25.624], [-3.412, 7.36, 25.624], [0.933, 11.375, 25.624], [-4.86, 13.383, 25.624], [-5.826, 10.037, 25.624], [-1.481, 14.052, 25.624], [-7.274, 16.06, 25.624], [-8.24, 12.714, 25.624], [-3.895, 16.73, 25.624], [-10.654, 15.391, 25.624], [-11.619, 12.045, 25.624]]}, "run_times": ["search of a film's placings with PET-MAD (164 atoms): 82 s on 16 vCPUs (AMD EPYC).", "r²SCAN+rVV10 relaxation of a slab, 5 runs (44 to 164 atoms): 47 to 605 s each on 16 vCPUs (AMD EPYC, Intel Xeon).", "r²SCAN+rVV10 levels of a slab (164 atoms): 122 s on 16 vCPUs (Intel Xeon)."]}